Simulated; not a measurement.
{"formula": "Na2LiUS4", "space_group": "P2/m", "property": "orbital make-up of the electronic states", "method": {"name": "r²SCAN, with Löwdin's projections of the states", "program": "our DFT code", "known_error": "In our tests on 61 crystals, our DFT code and VASP agreed within 0.05 eV on a centre and 1 point on a share nine times in ten, but another choice of orbitals often changes a share by 10 to 60% of itself, and typically moves a centre by 0.1 eV, or by 0.3 for an early metal's d and 0.7 for a metal's p."}, "notes": ["Our DFT code projects the states on free atoms' orbitals, made orthogonal by Löwdin's method, and our own script averages over energy, so counts and shares are approximate.", "A shell's centre is the mean energy of the middle 80% of its filled states, over all its element's atoms, and its marks are the means around their 10% and 90% points. Its count includes its share of the bonds, so a formally empty shell has one too.", "Energies are from the valence-band top, and states are counted down to −12 eV, or −17 for U 6d and S 3p. A shell may have gaps between its marks, so its centre is a mean and needn't be a level. Weight in a distant band can pull a mark far out, and the centre too.", "In reality the 5f states of U are much changed by spin–orbit coupling and by correlation, which are left out, so their figures are only a rough guide.", "The shares of the highest filled and the lowest empty state are means over any states that are degenerate with them. Those within 0.3 eV can differ, since a flatter band nearby can outweigh that state.", "The rest of the states lies in shells that aren't named, such as most elements' outer s, or in no orbital, as between the atoms. Most metals' empty p shells aren't projected on, so their neighbours' counts and shares take in part of that weight.", "The d shell of U is wide enough to take in part of the neighbours' states, so its weight in the filled states can be too high.", "The remaining notes are on the crystal's structure and ground state.", "A partly filled 5f shell has several states in r²SCAN, and a calculation can end in one that is up to 0.1 eV per atom above the lowest, with another gap and another ranking of the magnetic orders.", "The ground state's moments on uranium are the spins alone, without the orbital moments that spin–orbit coupling brings. The real moments on uranium, and their order, may be quite different, or they may vanish.", "r²SCAN puts the filled 5f levels of uranium too high and the empty ones too low, so the real gap may be much wider than r²SCAN's.", "With spin–orbit coupling a gap in r²SCAN is usually too narrow, so it needn't be nearer the real one than the gap without.", "r²SCAN can choose the wrong magnetic order, or give one to a crystal that really has none."], "values": {"filled_shells": {"U 6d": {"electrons_per_atom": 2.7, "centre_eV": null, "lower_mark_eV": null, "upper_mark_eV": -1.6}, "U 5f": {"electrons_per_atom": 2.8, "centre_eV": -0.84, "lower_mark_eV": -2.2, "upper_mark_eV": 0.0}, "S 3p": {"electrons_per_atom": 4.7, "centre_eV": -1.83, "lower_mark_eV": -3.2, "upper_mark_eV": -0.6}}, "shares_within_0.3_eV_of_the_valence_band_top_percent": {"U 5f": 98, "S 3p": 2}, "shares_within_0.3_eV_of_the_conduction_band_bottom_percent": {"U 5f": 87, "S 3p": 8, "U 6d": 3, "the rest": 3}, "shares_of_the_highest_filled_state_percent": {"U 5f": 93, "S 3p": 7}, "shares_of_the_lowest_empty_state_percent": {"U 5f": 81, "U 6d": 10, "S 3p": 7, "the rest": 3}}, "structure": {"cell": {"a": 6.55, "b": 4.009, "c": 6.862, "beta": 107.81}, "sites": [["Na", "1a", 0, 0, 0], ["Na", "1e", 0.5, 0.5, 0], ["Li", "1f", 0, 0.5, 0.5], ["U", "1g", 0.5, 0, 0.5], ["S", "2m", 0.258, 0, 0.7233], ["S", "2n", 0.2627, 0.5, 0.2799]], "relaxed_in": "r²SCAN", "starting_structure": "a calculated one from the Alexandria database"}, "ground_state": {"method": "r²SCAN", "program": "our DFT code", "energy_above_hull_meV_per_atom": 20, "magnetic_order": "antiferromagnetic"}, "notes_on_the_results": {"notes": ["Part of U 6d lies far down, among the s bands, which pull its lower mark down to −11.8 eV, and can pull its centre too, which comes out at −4.28 eV, so neither is given as a value."]}, "run_times": {"this_property": ["Our DFT code, r²SCAN single point with density of states (16 atoms, 48 k-points, 567-point k-mesh for the density of states, spin-polarised): 46 s on 16 vCPUs (Intel Xeon)."]}}